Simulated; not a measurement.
{"formula": "CoNi4", "space_group": "I4/m", "property": "magnetic ground state among collinear orders", "method": {"name": "r²SCAN", "program": "dft", "known_error": "On metals of V to Ni other than oxides and halides in our tests, it told rightly whether a magnet has a net moment or is an antiferromagnet in 82 of 96, made strong magnets' net moments 14% too large on average, and gave moments to 13 of 22 that have no magnetic order. Its competing phases and elements may have used any of our builds. Put on one zero, their energies agreed within 0.13 meV per atom in nine of ten, but about one magnetic run in fifty ended in another state."}, "notes": ["The moments are spins alone, and a site's is that within a sphere whose radius is about 0.4 of its atom's shortest bond.", "Moments that are too large can reverse the polarisation's sign, as they do in iron.", "r²SCAN puts the magnetic metals Cr, Fe and Co too low in energy beside many of their compounds, so one that has been made can seem unstable, most of all where that element is among its competing phases.", "In our tests r²SCAN made most magnetic metals' net moments too large, a few by over half. A weak moment can be several times too large, and even a large one may not be real."], "caution": "Some of these results are doubtful; see the notes after them.", "structure": {"cell": {"a": 5.496, "c": 3.491}, "sites": [["Co", "2a", 0, 0, 0], ["Ni", "8h", 0.2009, 0.3977, 0]], "relaxed_in": "r²SCAN", "starting_structure": "a calculated one from the Alexandria database"}, "values": {"magnetic_order": "ferromagnetic", "kind_of_order_is_decided_in_this_method": true, "net_moment_μB_per_formula_unit": 4.76, "magnetisation_T": 1.05, "site_moments_μB": {"Co": 2.01, "Ni": 0.79}, "spin_polarisation_at_fermi_level_percent": -77, "list_of_orders": [{"order": "parallel spins", "energy_meV_per_magnetic_atom": 0}, {"order": "spins opposed in none of the Ni–Ni pairs at 2.45 Å, half of the Co–Ni pairs at 2.46 Å and none of the Ni–Ni pairs at 2.47 Å", "energy_meV_per_magnetic_atom": 69}, {"order": "spins opposed in 1/4 of the Ni–Ni pairs at 2.45 Å, 1/6 of the Co–Ni pairs at 2.46 Å and 3/5 of the Ni–Ni pairs at 2.47 Å (0.3 to 0.7 μB on Ni)", "energy_meV_per_magnetic_atom": 84}]}, "measured": ["Measured on Ni0.8Co0.2 (alloy, fcc, Fm-3m): saturation magnetisation 0.91 T."], "ground_state": {"method": "r²SCAN", "program": "dft", "energy_above_hull_meV_per_atom": 18}, "notes_on_the_results": {"notes": ["By their coarse meshes of k-points, the list's energies can be several meV off.", "The polarisation is averaged over about 0.1 eV, and is negative since it favours the minority spin.", "This is the lowest state found from 11 collinear starts. The list's distances and energies, per Co or Ni atom, are from rougher runs with fewer k-points, on the structure relaxed from parallel spins. With the two compared states relaxed and with the full k-points, the best other state lies 66 meV per Co or Ni atom higher. The list leaves out further states, from +107 up."]}}